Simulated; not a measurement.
{"formula": "Zn5Ga4Al2", "space_group": "C2/m", "property": "orbital make-up of the electronic states", "method": {"name": "r²SCAN, with Löwdin's projections of the states", "program": "our DFT code", "known_error": "In our tests on 61 crystals, our DFT code and VASP agreed within 0.05 eV on a centre and 1 point on a share nine times in ten, but another choice of orbitals often changes a share by 10 to 60% of itself, and typically moves a centre by 0.1 eV, or by 0.3 for an early metal's d and 0.7 for a metal's p."}, "notes": ["Our DFT code projects the states on free atoms' orbitals, made orthogonal by Löwdin's method, and our own script averages over energy, so counts and shares are approximate.", "A shell's centre is the mean energy of the middle 80% of its filled states, over all its element's atoms, and its marks are the means around their 10% and 90% points. Its count includes its share of the bonds, so a formally empty shell has one too.", "In our tests against measurement (in arXiv:1505.05245 and arXiv:2007.11150), r²SCAN put the d states of Zn and Cd 1.6 to 3.2 eV too high.", "Energies are from the Fermi level, and states are counted down to −17 eV. A shell may have gaps between its marks, so its centre is a mean and needn't be a level. Weight in a distant band can pull a mark far out, and the centre too.", "Densities of states are of both spins, and are converged to about 5%, except beside narrow peaks and in dips. Those at the Fermi level are averaged over about 0.1 eV, so beside a steep edge they take in its tail.", "The rest of the states lies in shells that aren't named, such as most elements' outer s, or in no orbital, as between the atoms. Most metals' empty p shells aren't projected on, so their neighbours' counts and shares take in part of that weight."], "values": {"filled_shells": {"Zn 3d": {"electrons_per_atom": 10.0, "centre_eV": -7.93, "lower_mark_eV": -8.5, "upper_mark_eV": -7.4}, "Ga 4s": {"electrons_per_atom": 1.3, "centre_eV": -5.94, "lower_mark_eV": -10.0, "upper_mark_eV": -1.5}, "Ga 4p": {"electrons_per_atom": 2.3, "centre_eV": -3.84, "lower_mark_eV": -8.8, "upper_mark_eV": -0.7}, "Al 3p": {"electrons_per_atom": 2.5, "centre_eV": -4.55, "lower_mark_eV": -9.1, "upper_mark_eV": -1.0}}, "states_at_the_fermi_level_per_eV_per_atom": 0.29, "mean_states_per_eV_per_atom_in_ranges_from_the_fermi_level": {"−1.5 to 0 eV": 0.31, "−0.3 to 0 eV": 0.3, "0 to 0.3 eV": 0.28, "0 to 1.5 eV": 0.32}, "shares_at_the_fermi_level_percent": {"Ga 4p": 39, "Al 3p": 14, "Ga 4s": 12, "Zn 3d": 2, "the rest": 34}, "states_at_the_fermi_level_per_eV_per_atom_of_its_element": {"Zn 3d": 0.01, "Ga 4s": 0.095, "Ga 4p": 0.32, "Al 3p": 0.23}}, "structure": {"cell": {"a": 21.301, "b": 2.728, "c": 6.216, "beta": 93.47}, "sites": [["Zn", "2a", 0, 0, 0], ["Zn", "4i", 0.2724, 0, 0.6704], ["Zn", "4i", 0.3043, 0, 0.0817], ["Ga", "4i", 0.396, 0, 0.8199], ["Ga", "4i", 0.4614, 0, 0.3373], ["Al", "4i", 0.1434, 0, 0.5691]], "relaxed_in": "r²SCAN", "starting_structure": "a calculated one from the Alexandria database"}, "ground_state": {"method": "r²SCAN", "program": "our DFT code", "energy_above_hull_meV_per_atom": 57, "magnetic_order": "none"}, "notes_on_the_results": {"notes": ["Within 1.5 eV of the Fermi level the density of states, per eV and atom and averaged over about 0.1 eV, is highest (0.35) at +1.40 eV. Within 1.5 eV of the Fermi level it is lowest (0.27) at +0.20 eV."]}, "run_times": {"this_property": ["Our DFT code, r²SCAN single point with density of states (11 atoms, 1,014 k-points, 6,336-point k-mesh for the density of states): 1.7 min on 16 vCPUs (AMD EPYC)."]}}